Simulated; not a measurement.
{"formula": "NbVIrPt", "space_group": "Pmmm", "property": "optical response and colour of a metal", "method": {"name": "r²SCAN", "program": "dft", "known_error": "In our tests on 21 metals, its reflectance near 633 nm missed the measured one by 4 percentage points in the median, but by 19 to 28 in copper, TiN and AuAl₂, and in an earlier test by 38 in VN."}, "notes": ["The spectrum is that of independent particles, without local fields or spin–orbit coupling. The free electrons' damping isn't calculated, but taken as 0.1 eV. The transitions between bands are smeared by 0.1 eV, and their lifetimes, which would smooth peaks and dips, are left out.", "A reflectance is a flat surface's at normal incidence, and the colour is that of its mirror reflection in daylight. They and ε are means over polarisations. The film is free-standing and has that mean ε, and the sunlight is AM1.5G. The sphere is far smaller than the wavelength, and a value for a range is a mean over photon energy.", "These are the figures of the magnetic order that is given, and can change much with that order. The plasma energy and colour can be far off if the moments are false.", "The lowest plasmon is taken as the first energy at which ε₁ rises through zero with an ε₂ under 2, or under 5 if that zero is sharp. The strongest peak of energy loss can lie far higher. Over 8 eV ε₁ often grazes zero, so the plasmon can be many eV wide, and another zero could have counted. Its energy hasn't been tested against measurement."], "caution": "The crystal's structure or ground state is in some doubt; see the notes after the results.", "values": {"unscreened_plasma_energy_of_free_electrons_eV": 4.85, "least_unscreened_plasma_energy_over_polarisations_eV": 4.66, "polarisation_of_plasmon_and_onset": "none, as they are those of the mean ε", "lowest_plasmon_eV": 13.11, "interband_onset_eV": null, "reflectance_percent": {"450 nm": 57, "550 nm": 60, "633 nm": 58, "650 nm": 58}, "permittivity_at_633_nm": {"ε1": 7.8, "ε2": 31}, "interband_ε2": {"0.5 eV": 62, "0.75 eV": 43, "1 eV": 36, "1.25 eV": 30, "1.5 eV": 32, "2 eV": 31, "3 eV": 26, "5 eV": 11}, "colour_CIELAB": {"L*": 82, "a*": -2, "b*": 2, "C*": 3}, "sunlight_absorbed_by_an_opaque_piece_percent": 39, "daylight_through_a_10_nm_film_percent": 13, "width_of_hyperbolic_range_eV": 0.0, "absorption_of_a_small_sphere_in_water_um2_per_um3": {"400 to 700 nm": 8.8, "700 to 1350 nm": 4.1}, "mean_interband_ε2_from_800_to_2500_nm": 38}, "structure": {"cell": {"a": 3.896, "b": 3.889, "c": 3.975}, "sites": [["Nb", "1a", 0, 0, 0], ["V", "1d", 0.5, 0, 0.5], ["Ir", "1f", 0.5, 0.5, 0], ["Pt", "1g", 0, 0.5, 0.5]], "relaxed_in": "r²SCAN", "starting_structure": "a calculated one from the Alexandria database"}, "ground_state": {"method": "r²SCAN", "program": "dft", "energy_above_hull_meV_per_atom": 35, "magnetic_order": "antiferromagnetic"}, "notes_on_the_results": {"notes": ["The free electrons' plasma energy is 4.85 eV (4.7 along a, 5.1 along b and 4.7 along c). The mean ε₁ first rises through zero at 1.13 eV, but with an ε₂ of 32 that is too damped to count as a plasmon. The lowest zero that is sharp, or has little loss, is the plasmon at 13.11 eV.", "The mean ε₂ of the transitions between bands is already over 1 at 0.3 eV, the lowest energy that is looked at, so no onset is given. A clear window, in which it stays under 1 just above the plasmon, is looked for only where the plasmon lies under 5 eV.", "At 633 nm, depending on the polarisation, it reflects 57% along a, 54% along b and 62% along c, a contrast of 8 points.", "The absorption of a small sphere of it in water has no strong, clear peak between 0.5 and 5 eV, but rises to 46 μm² per μm³ by 5 eV. The sphere's plasmon needs ε₁ near −3.5 and a small ε₂.", "From 2.17 eV to 3.99 eV, ε₁ is negative for one polarisation and positive for another, and that is the widest of several such stretches. But to count as hyperbolic it has to be larger in size than ε₂ in both, and no such range is 0.05 eV wide. Within that stretch it comes nearest at 3.32 eV, where ε is −7.4 + 25i along a, 4.2 + 18i along b and −4.0 + 23i along c.", "The remaining notes are on the crystal's structure and ground state.", "Only some starts reach its moments, and DFT often gives such a metal moments that the real one lacks, so this one's may not be real."]}, "run_times": {"this_property": ["r²SCAN single point with independent-particle optics (8 atoms, 1,728 k-points, 141 bands, k·p interpolation between the k-points, spin-polarised): 2.2 min on 16 vCPUs (AMD EPYC)."]}}